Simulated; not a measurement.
{"formula": "SrCa2Ag", "space_group": "Cmcm", "property": "phonon-limited electrical resistivity", "method": {"name": "An attempt at harmonic phonons and their coupling to the electrons by linear response in r²SCAN, without spin–orbit coupling, and then at the Boltzmann equation, whose result our own script scales to the converged plasma energy", "program": "dft", "known_error": "In our tests it gave 0.35 to 1.6 times the measured resistivities of 37 compounds, and typically 0.85 times."}, "notes": ["Sr and Ca are ordered here on sites with like surroundings, over which a real sample may mix them at random. The resistivity is the ordered model's. Scattering by disorder is left out, and can far outweigh the phonons', so the disordered alloy's may be many times higher.", "The DFT code relaxed the crystal again in r²SCAN, where its volume is the same. Linear response gave its harmonic phonons and their coupling to the electrons, on a mesh that stands for a supercell 13 Å wide. The electrons' smearing of 0.4 eV, with which the phonons were calculated, can hide a weak charge-density wave. For the sums over the Fermi surface, the phonons and their coupling were interpolated onto a much denser mesh."], "caution": "Some of these results are doubtful; see the notes after them.", "structure": {"cell": {"a": 4.431, "b": 13.34, "c": 10.012}, "sites": [["Sr", "4c", 0, 0.068, 0.25], ["Ca", "8f", 0, 0.3514, 0.0629], ["Ag", "4c", 0, 0.7563, 0.25]], "relaxed_in": "r²SCAN", "starting_structure": "a calculated one from the Alexandria database"}, "values": {"resistivity_300K_microohm_cm": null}, "ground_state": {"method": "r²SCAN", "program": "dft", "energy_above_hull_meV_per_atom": 14, "magnetic_order": "ferromagnetic", "kind_of_order_is_decided_in_this_method": false}, "notes_on_the_results": {"notes": ["No value is given. The ground state has moments, which a run in PBEsol didn't keep, and this calculation is of the crystal without them.", "The run's numbers follow all the same. They may be far off.", "By the Boltzmann equation, phonons give a perfect crystal 27.1 μΩ cm at 300 K, as the inverse of its mean conductivity. It is 26.0 along a, 26.6 along b and 29.0 along c.", "Carriers, in r²SCAN: a plasma energy of 3.55 eV, 0.99 states per eV per atom at the Fermi level, and a root mean square speed of 0.43 × 10⁶ m/s. The plasma energy is a root mean square over directions. It is 3.55 along a, 3.62 along b and 3.47 along c. The density of states is averaged over much less than 0.1 eV, and a mean over that range differs from it.", "Scattering: λ = 0.31, and λ_tr = 0.31 with each collision counted by how much it turns the current. Half of λ_tr comes from phonons under 5.9 meV. The lifetime, by Drude's formula, is 14.3 fs.", "In μΩ cm, the resistivity is 1207 λ_tr over the square of the plasma energy in eV, times 0.99 for how fully 300 K excites the phonons, and times 0.92 for the rest: the current favours the states that scatter least, and the bands change within kT of the Fermi level. With only the temperature and the phonons' excitation changed, as in Ziman's formula, it rises by 0.340% per K at 300 K, and falls to 6.10 μΩ cm at 77 K, where that formula errs high. Half of the resistivity at 77 K comes from phonons under 5.5 meV.", "The mean free path, weighted by the current, is 7.22 nm. A square wire 8 nm wide along b, the best of three directions at right angles, would have 44.7 μΩ cm, if its walls scatter every electron diffusely. Wires in other directions may differ: in our two tests on cubic metals, they gave up to 7% more in NiAl, and about twice as much in ReO₃.", "By Drude's formula, the resistivity is scaled from the plasma energy on the Fermi surface's mesh to the converged one. The mean free path isn't scaled, and its change with the mesh isn't given. With an eighth of the points on the mesh for the Fermi surface, the resistivity comes out 2% lower, and changes by up to 2% along single directions, and the wire's differs by under 1%. The full mesh's density of states is within 3% of the converged one. The phonons' own mesh wasn't refined. At q = (0, 0, 0.5), q = (0, 1, 0), q = (0.5, 0.5, 0) and q = (0.5, 0.5, 0.5) in the reciprocal axes of the cell that is given, where a distortion would double the primitive cell, the phonons are merely interpolated, so an instability there could be missed.", "The remaining notes are on the crystal's structure and ground state.", "The magnetic order is undecided, since the lowest states are too close to rank with confidence. DFT often gives a metal weak moments that the real one lacks, so this one's may not be real."]}, "run_times": {"this_property": ["r²SCAN single point (8 atoms, 45 k-points): 8 s on 4 vCPUs (Intel Xeon).", "r²SCAN relaxation, 2 runs (8 atoms, 5 steps): 12 s (144 k-points) and 30 s (288 k-points) on 16 vCPUs (Intel Xeon).", "r²SCAN DFPT electron–phonon coupling with its ground state, Boltzmann resistivity and Eliashberg equations (8 atoms, 162 k-points, 6-point q-mesh, 1,296-point fine k- and q-mesh): 61 min on 60 vCPUs (Intel Xeon).", "Together these used 61 vCPU-hours."]}}